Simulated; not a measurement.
{"formula": "La2ScSn2", "space_group": "P4/mbm", "property": "a calculation that gave no result", "of": {"calculation": "magnetocrystalline anisotropy", "settings": {"functional": "r2SCAN", "self-consistent": false}}, "method": {"name": "magnetocrystalline anisotropy, for the crystal as relaxed in r²SCAN", "program": "dft"}, "caution": "The crystal's structure or ground state is in some doubt; see the notes after the results.", "structure": {"cell": {"a": 7.984, "c": 4.791}, "sites": [["La", "4g", 0.1727, 0.6727, 0], ["Sc", "2b", 0, 0, 0.5], ["Sn", "4h", 0.3678, 0.8678, 0.5]], "relaxed_in": "r²SCAN", "starting_structure": "a calculated one from the Alexandria database"}, "ground_state": {"method": "r²SCAN", "program": "dft", "energy_above_hull_meV_per_atom": 44, "magnetic_order": "ferromagnetic", "kind_of_order_is_decided_in_this_method": false}, "notes_on_the_results": {"notes": ["The anisotropy is not settled, since the spins' response to spin–orbit coupling could not be solved.", "The remaining notes are on the crystal's structure and ground state.", "The magnetic order is undecided, since a rougher run with opposed spins, which are slight within the atomic spheres, ended near or below parallel spins and wasn't followed up. DFT often gives a metal weak moments that the real one lacks, so this one's may not be real."]}, "run_times": {"this_calculation": ["r²SCAN single point with force-theorem magnetic anisotropy, stopped by an error (10 atoms, 128 k-points, spin-polarised): 45 s on 16 vCPUs (AMD EPYC)."]}}